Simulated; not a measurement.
{"formula": "Ni2FeSbO6", "space_group": "R3", "property": "orbital make-up of the electronic states", "method": {"name": "r²SCAN+U (U = 2.4 eV on Ni and 2.5 eV on Fe), with Löwdin's projections of the states", "program": "our DFT code", "known_error": "In our tests on eleven compounds of Cr to Ni, VASP's U, which acts on other orbitals than our DFT code's, gave the d states 1 to 9 points more of the valence edge, in one made the lowest empty state another band's, and moved the d states' centre up by up to 0.4 eV and the anion's p down by up to 0.6 in the five where those were compared, while another choice of orbitals often changes a share by 10 to 60% of itself."}, "notes": ["Our DFT code projects the states on free atoms' orbitals, made orthogonal by Löwdin's method, and our own script averages over energy, so counts and shares are approximate.", "A shell's centre is the mean energy of the middle 80% of its filled states, over all its element's atoms, and its marks are the means around their 10% and 90% points. Its count includes its share of the bonds, so a formally empty shell has one too.", "What a shell has below the lowest energy that is counted, as in the 2s bands of N, O and F, is left out, so its count can be short.", "Energies are from the valence-band top, and states are counted down to −12 eV, or −17 for Sb 5s. A shell may have gaps between its marks, so its centre is a mean and needn't be a level. Weight in a distant band can pull a mark far out, and the centre too.", "The U lowers the filled states of the shell that it acts on and raises the empty ones, so these figures depend on its size.", "The shares of the highest filled and the lowest empty state are means over any states that are degenerate with them. Those within 0.3 eV can differ, since a flatter band nearby can outweigh that state.", "The rest of the states lies in shells that aren't named, such as most elements' outer s, or in no orbital, as between the atoms. Most metals' empty p shells aren't projected on, so their neighbours' counts and shares take in part of that weight.", "These states are calculated without spin–orbit coupling, which would split Sb 5p.", "The remaining notes are on the crystal's structure and ground state.", "In our tests on oxides, the gap in r²SCAN with a U missed measured ones by 0.5 eV on average, and was about as often too wide as too narrow.", "r²SCAN+U can choose the wrong magnetic order, or give one to a crystal that really has none."], "structure": {"cell": {"a": 5.121, "c": 13.84}, "sites": [["Ni", "3a", 0, 0, 0], ["Ni", "3a", 0, 0, 0.4944], ["Fe", "3a", 0, 0, 0.2048], ["Sb", "3a", 0, 0, 0.6981], ["O", "9b", 0.0356, 0.3519, 0.7664], ["O", "9b", 0.0374, 0.6773, 0.2686]], "relaxed_in": "r²SCAN+U (U = 2.4 eV on Ni and 2.5 eV on Fe)", "starting_structure": "a calculated one from the Alexandria database"}, "values": {"filled_shells": {"Ni 3d": {"electrons_per_atom": 8.2, "centre_eV": -2.48, "lower_mark_eV": -5.2, "upper_mark_eV": -0.7}, "Fe 3d": {"electrons_per_atom": 5.6, "centre_eV": -5.96, "lower_mark_eV": -7.2, "upper_mark_eV": -2.1}, "Sb 5s": {"electrons_per_atom": 0.7, "centre_eV": -8.45, "lower_mark_eV": -8.9, "upper_mark_eV": -4.3}, "Sb 5p": {"electrons_per_atom": 1.0, "centre_eV": -5.24, "lower_mark_eV": -6.9, "upper_mark_eV": -2.4}, "O 2p": {"electrons_per_atom": 5.1, "centre_eV": -3.1, "lower_mark_eV": -6.3, "upper_mark_eV": -0.7}}, "shares_within_0.3_eV_of_the_valence_band_top_percent": {"O 2p": 65, "Ni 3d": 30, "Fe 3d": 3, "the rest": 2}, "shares_within_0.3_eV_of_the_conduction_band_bottom_percent": {"Fe 3d": 88, "O 2p": 7, "Ni 3d": 1, "Sb 5s": 1, "the rest": 2}, "shares_of_the_highest_filled_state_percent": {"O 2p": 67, "Ni 3d": 28, "Fe 3d": 2, "the rest": 2}, "shares_of_the_lowest_empty_state_percent": {"Fe 3d": 85, "O 2p": 7, "Sb 5s": 4, "Ni 3d": 1, "Sb 5p": 1, "the rest": 2}}, "ground_state": {"method": "r²SCAN+U", "program": "our DFT code", "energy_above_hull_meV_per_atom": 21, "magnetic_order": "antiferromagnetic"}, "run_times": {"this_property": ["Our DFT code, r²SCAN+U single point with density of states (20 atoms, 6×6×6 k-mesh, 13×13×13 k-mesh for the density of states, spin-polarised): 2.2 min on 16 vCPUs (AMD EPYC)."]}}